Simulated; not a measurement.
{"formula": "Ti3SiC2", "space_group": "P6_3/mmc", "property": "the elastic constants, and the bulk, shear and Young's moduli, in a hybrid", "method": {"name": "small strains in a hybrid, starting from the crystal as relaxed in r²SCANh", "program": "dft", "run_in": "r²SCANh", "as_run": ["The DFT code strained the relaxed crystal in r²SCANh. Its stresses are corrected for a coarse k-mesh by runs of r²SCAN. r²SCAN has next to no gap there, so that correction is rough. With unscreened exchange a metal's shear constants may be further off."], "in_general": "The crystal is strained slightly along each independent direction, in the hybrid that relaxed it and its own magnetic order. Each cell's atoms are relaxed on a coarse k-mesh, and r²SCAN's change of stress on a fine one corrects for that, except in a magnetic or correlated insulator, or where a strain nearly closes r²SCAN's gap. The moduli are Hill's means at 0 K. The DFT code relaxes the crystal and each strained cell's atoms, and gives the stresses. Our own scripts combine them and fit the constants."}, "caution": "Some of these results are doubtful; see the notes after them.", "values": {"bulk_modulus_in_GPa": 201, "shear_modulus_in_GPa": 155, "Young's_modulus_in_GPa": 371}, "structure": {"cell": {"a": 3.057, "c": 17.637}, "sites": [["Ti", "2a", 0, 0, 0], ["Ti", "4f", "1/3", "2/3", 0.1352], ["Si", "2b", 0, 0, 0.25], ["C", "4f", "1/3", "2/3", 0.5725]], "relaxed_in": "r²SCANh", "starting_structure": "a measured one from the Crystallography Open Database"}, "notes_on_the_results": {"notes": ["The DFT code strained the relaxed crystal in r²SCANh. Its stresses are corrected for a coarse k-mesh by runs of r²SCAN. r²SCAN has next to no gap there, so that correction is rough. With unscreened exchange a metal's shear constants may be further off.", "Elastic constants in GPa (atoms relaxed under strains of about 2%, x along a and y in the plane of a and b): C₁₁ = 399, C₁₂ = 95.4, C₁₃ = 108, C₃₃ = 389, C₄₄ = 168.", "A polycrystal, by Hill's mean: bulk modulus 201 GPa, shear modulus 155 GPa, Young's modulus 371 GPa, Poisson's ratio 0.19.", "With 162 k-points on the coarse mesh in place of 128, the bulk and shear moduli are 201 and 157 GPa, and single strains' stiffnesses move by up to 3%.", "Held at the hybrid's lattice and not its own, and with its atoms relaxed, r²SCAN gives a bulk modulus of 201 GPa and a shear modulus of 152 GPa."], "on_the_method": {"caveats": ["With 162 k-points on the coarse mesh in place of 128, the bulk and shear moduli are 201 and 157 GPa, and single strains' stiffnesses move by up to 3%."]}}, "run_times": {"this_calculation": ["r²SCAN relaxation in a fixed cell for the elastic constants, 5 runs (12 atoms, 1,444 k-points): from 9 s (3 steps) to 2.0 min (5 steps) on 16 vCPUs, summing to 3.9 min.", "r²SCANh relaxation in a fixed cell for the elastic constants, 4 runs (12 atoms, 128 k-points): from 95 s to 4.8 min (both of those: 5 steps) on 16 vCPUs, summing to 12 min.", "r²SCAN single point for the elastic constants, 10 runs (12 atoms): from 5 s (128 k-points) to 18 s (1,444 k-points) on 4 vCPUs, summing to 95 s.", "r²SCAN single point for the elastic constants, 2 runs (12 atoms, 1,444 k-points): 10 to 11 s each on 16 vCPUs (AMD EPYC).", "r²SCANh single point for the elastic constants, 4 runs (12 atoms, 162 k-points): 26 to 87 s each on 16 vCPUs (AMD EPYC), summing to 3.3 min.", "Together these used 5.3 vCPU-hours."]}}